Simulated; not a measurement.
{"formula": "As2Se3", "space_group": "C2/m", "property": "a dopant's or impurity's charge states, levels and formation energy", "of": {"defect": "Ba on As's site", "site": ["As", "4i", 0.2954, 0, 0.8623]}, "series": ["Guests on As's site in As2Se3 (C2/m)", "Ba on As's site in different crystals"], "results": {"r²SCAN+rVV10": {"method": {"name": "r²SCAN+rVV10 supercell at one k-point, searched from several starting structures in PBEsol, corrected for its size, and set against HSE06's band edges, with the energies of the states that are stable or nearly so from a larger supercell of 100 atoms at four k-points", "program": "VASP 6.6.1 for the supercells and the alignment of the band edges, and our DFT code for the host's permittivities, gap in HSE06 and competing phases, with our own scripts for the search, the relaxations and the size correction", "known_error": "As it's run here, 23 levels of single acceptors were 0.20 eV from measured ones on average, or 48% of their mean depth, and mostly too deep. It gave no value for 1 more, which may be the harder ones. For impurities of all sorts it missed our pass mark in Ge, since it lacked over a fifth of the levels and it often mistook the change from one guest to another: 29 levels were 24% of the gap off on average, and mostly too high. The tests of the method as it's run here weren't blind: the calculation, and our rules for which values count, were refined after results on those cases had been seen, though nothing was fitted to them. With earlier builds and no larger supercell, a blind test missed our pass mark on 15 acceptors, whose depths were 0.20 eV from measured ones on average (75% of the mean depth), and mostly too large. Formation energies were checked only for 8 interstitial 3d metals in Si, and were 0.43 eV (16%) from measured ones on average, and mostly too low.", "formation_energies": "They are VASP's, all lowered by 0.02 eV, which is our DFT code's difference from it on single points at a charge of −1, each with its own elements. That is because VASP's PAW files here are lighter."}, "values": {"host_band_gap_in_HSE06_eV": 1.06, "stable_charges": [1, -1], "transition_levels": [{"charges": "+1/-1", "above_valence_band_eV": 0.21, "below_conduction_band_eV": 0.85}], "formation_energy_with_fermi_level_at_valence_band_top_eV": {"+1": 1.82, "-1": 2.25}, "formation_energy_with_fermi_level_in_mid_gap_eV": 1.72, "growth_for_these_energies": {"favours_the_defect": "most", "chemical_potentials_from_elements_at_0_K_eV": {"Ba": -5.18, "As": -0.31}, "in_equilibrium_with": ["elemental Se", "solid Ba₂As₂Se₅ from the Materials Project"]}}, "bader_charges": {"method": "Bader's partition of r²SCAN+rVV10's density in our DFT code, on VASP's structures and spins, in units of e. They are usually much smaller than formal charges.", "by_the_cell's_charge": {"+1": {"guest": 1.43, "atom_that_it_replaces": 0.66, "nearest_neighbours": [{"element": "As", "count": 2, "mean_charge": 0.58, "in_the_perfect_crystal": 0.66}, {"element": "Se", "count": 6, "mean_charge": -0.5, "in_the_perfect_crystal": -0.4}]}, "−1": {"guest": 1.38, "atom_that_it_replaces": 0.66, "nearest_neighbours": [{"element": "Se", "count": 6, "mean_charge": -0.56, "in_the_perfect_crystal": -0.4}]}}}, "second_code": {"method": "Our DFT code repeated the stable states in r²SCAN+rVV10 as single points on VASP's structures and spins, with its own PAW files and its own energies of the elements. It then searched each for a lower electronic state, with the spin free and the atoms held. The structures, the band edges, any change in a larger supercell and any hydrogen-like estimate are taken from the first calculation, so those aren't checked.", "levels_above_valence_band": {"(+1/−1)": {"VASP_eV": 0.21, "dft_eV": 0.22, "difference_as_percent_of_the_gap": 0.5}}, "formation_energy_from_the_elements_in_mid_gap": {"VASP_eV": -3.13, "dft_eV": -3.15, "difference_as_percent": -0.6}, "search_by_charge": {"+1": "It found no state more than 0.05 eV lower.", "−1": "It found no state more than 0.05 eV lower."}}}, "HSE06": {"method": {"name": "HSE06 supercell at one k-point, with the atoms relaxed from where r²SCAN+rVV10 left them after a search in PBEsol, and corrected for its size, with r²SCAN+rVV10's changes of energy in a larger supercell of 100 atoms at four k-points", "program": "Our DFT code, after the semilocal runs in VASP 6.6.1, with our own scripts for the search, the relaxations and the size correction", "known_error": "As it's run here, 22 levels of single acceptors were 0.12 eV from measured ones on average, or 29% of their mean depth. It gave no value for 2 more, which may be the harder ones. For impurities of all sorts it missed our pass mark in Ge, since it lacked over a fifth of the levels and it often mistook the change from one guest to another: 30 levels were 24% of the gap off on average, and mostly too high. The tests of the method as it's run here weren't blind: the calculation, and our rules for which values count, were refined after results on those cases had been seen, though nothing was fitted to them."}, "values": {"stable_charges": null, "transition_levels": null}}, "DD-RSH-CAM": {"method": {"name": "DD-RSH-CAM supercell at one k-point, with the atoms relaxed from where r²SCAN+rVV10 left them after a search in PBEsol, and corrected for its size, with r²SCAN+rVV10's changes of energy in a larger supercell of 100 atoms at four k-points", "program": "Our DFT code, after the semilocal runs in VASP 6.6.1, with our own scripts for the search, the relaxations and the size correction", "known_error": "As it's run here, 20 levels of single acceptors were 0.53 eV from measured ones on average, or 122% of their mean depth, and mostly too deep. We count that as a miss. It gave no value for 4 more, which may be the harder ones. For impurities of all sorts it missed our pass mark in Ge, since it lacked over a fifth of the levels and it often mistook the change from one guest to another: 30 levels were 23% of the gap off on average, and mostly too high. The tests of the method as it's run here weren't blind: the calculation, and our rules for which values count, were refined after results on those cases had been seen, though nothing was fitted to them."}, "values": {"host_band_gap_eV": 0.94, "stable_charges": [1, -1], "transition_levels": [{"charges": "+1/-1", "above_valence_band_eV": 0.28, "below_conduction_band_eV": 0.66}]}}}, "agreement": "The functionals r²SCAN+rVV10 and DD-RSH-CAM agree that this defect can turn positive (a donor level) or negative (an acceptor level), and that it is stable at a charge of +1 and −1. A level counts here however deep it is, and needn't dope the crystal. The defect has no settled list of charges in HSE06. The one level that can be compared is (+1/−1): r²SCAN+rVV10 and DD-RSH-CAM put it 20% and 30% of the way up their gaps, and differ by 10% of the gap. Levels that aren't settled in HSE06 are left out of this comparison, and may differ more. These results aren't independent: the hybrids start from r²SCAN+rVV10's structures and spins, or from each other's, and try no other charge, and r²SCAN+rVV10 takes HSE06's band edges.", "formation_energy_from_the_elements_in_mid_gap": {"about": "The guest comes from its element at 0 K, and any atom that it replaces returns to its own, so no compound limits their chemical potentials. The Fermi level is in the middle of HSE06's gap, and each method has its own lowest charge there. The elements have r²SCAN's structures and magnetic orders in each method, but for weak moments and moves worth under 0.05 eV, and any change that r²SCAN found in a larger supercell is added in each. Unless it's noted otherwise, the r²SCAN and rev-vdW-DF2 values are VASP's, shifted by our DFT code's difference from it on single points in r²SCAN. The HSE06 value comes from the same code and supercells as its levels, with no dispersion forces. The rev-vdW-DF2 value comes from single points in VASP on r²SCAN's structures and spins, at each charge within 0.5 eV of the lowest in r²SCAN. HSE06's and rev-vdW-DF2's formation energies haven't been checked against measurements.", "r²SCAN+rVV10": {"program": "VASP, shifted towards our DFT code", "charge": -1, "energy_eV": -3.15}, "HSE06": {"no_value": "It isn't settled in this method."}, "rev-vdW-DF2": {"program": "VASP, shifted towards our DFT code", "charge": -1, "energy_eV": -2.68}, "agreement": {"on_the_sign": "they agree", "spread_eV": 0.47, "spread_as_percent_of_the_mean_size": 16}}, "explaining_quantities": {"about": "These are for the first supercell, and the charges that came out stable, except those whose energy is only an estimate. Each functional relaxes from the last one's structure, and stops once it's predicted to gain under 8 meV more (16 in r²SCAN, after its first step), so distances may be a few hundredths of an Å off its own minimum, or still the last one's. One k-point can split bonds that should be equal, by as much as 6% for a soft centre in a narrow gap, and so a splitting of that size doesn't show a real distortion. A guest's move off its site may be false too. Orbitals are Kohn–Sham ones at the supercell's one k-point, which misses the band edges, and count from that functional's own valence-band top with no correction for the cell's charge, so they aren't transition levels. The nearest atoms needn't all be bonded.", "host_band_edges_on_r²SCAN+rVV10's_structure_with_the_mean_potentials_aligned": {"r²SCAN+rVV10": {"valence_band_top_eV": 0.0, "conduction_band_bottom_eV": 0.74}, "HSE06": {"valence_band_top_eV": -0.15, "conduction_band_bottom_eV": 0.91}}, "host_static_permittivity_in_r²SCAN_principal_values": [13.2, 77.5, 100.7], "r²SCAN+rVV10": {"moments_and_shares": "within VASP's atomic spheres", "nearest_atoms_of_the_replaced_atom_Å": {"Se": [2.53, 2.61, 2.61, 2.76, 2.76, 2.83]}, "by_charge": {"+1": {"nearest_atoms_Å": {"Se": [3.06, 3.08, 3.1, 3.31, 3.33, 3.58], "As": [3.71, 3.72]}, "guest_off_its_site_Å": 1.41, "largest_move_of_a_host_atom_Å": 1.41, "the_cell's_moment_μB": 0, "highest_filled_orbital": {"eV": -0.12, "percent_on_the_guest": 0}, "lowest_empty_orbital": {"eV": 0.84, "percent_on_the_guest": 2}}, "-1": {"nearest_atoms_Å": {"Se": [3.01, 3.04, 3.05, 3.2, 3.22, 3.23]}, "guest_off_its_site_Å": 0.98, "largest_move_of_a_host_atom_Å": 0.9, "the_cell's_moment_μB": 0, "highest_filled_orbital": {"eV": -0.14, "percent_on_the_guest": 1}, "lowest_empty_orbital": {"eV": 1.07, "percent_on_the_guest": 0}}}}, "DD-RSH-CAM": {"moments_and_shares": "Hirshfeld's and Voronoi's, in our DFT code", "nearest_atoms_of_the_replaced_atom_Å": {"Se": [2.52, 2.6, 2.6, 2.76, 2.76, 2.82]}, "by_charge": {"+1": {"nearest_atoms_Å": {"Se": [3.09, 3.1, 3.15, 3.31, 3.33, 3.71], "As": [3.53, 3.58]}, "guest_off_its_site_Å": 1.34, "largest_move_of_a_host_atom_Å": 1.6, "the_cell's_moment_μB": 0, "highest_filled_orbital": {"eV": -0.18, "percent_on_the_guest": 1}, "lowest_empty_orbital": {"eV": 1.22, "percent_on_the_guest": 3}}, "-1": {"nearest_atoms_Å": {"Se": [3.0, 3.04, 3.04, 3.21, 3.24, 3.24]}, "guest_off_its_site_Å": 0.98, "largest_move_of_a_host_atom_Å": 0.9, "the_cell's_moment_μB": 0, "highest_filled_orbital": {"eV": -0.16, "percent_on_the_guest": 1}, "lowest_empty_orbital": {"eV": 1.34, "percent_on_the_guest": 1}}}}}, "structure": {"host": {"relaxed_in": "r²SCAN+rVV10", "relaxed_by": "our DFT code", "cell": {"a": 13.681, "b": 3.733, "c": 9.505, "beta": 94.74}, "sites": [["As", "4i", 0.1153, 0, 0.4327], ["As", "4i", 0.2954, 0, 0.8623], ["Se", "4i", 0.131, 0, 0.966], ["Se", "4i", 0.2728, 0, 0.3345], ["Se", "4i", 0.4666, 0, 0.7111]], "starting_structure": "a measured one from the Crystallography Open Database"}, "defect_in_r²SCAN+rVV10": {"supercell_vectors_Å": [[-0.808, 0.0, 9.471], [6.841, -9.333, 0.016], [6.841, 9.333, 0.016]], "the_16_nearest_atoms_from_the_guest_by_charge_Å": {"+1": [["Se", 0.18, 2.32, 1.98], ["Se", 1.46, -0.5, -2.67], ["Se", -0.31, -2.75, 1.39], ["Se", -3.25, -0.4, 0.51], ["Se", -1.85, 1.36, -2.42], ["Se", 3.27, 1.39, 0.45], ["As", -1.27, 3.43, -0.61], ["As", -2.65, 1.49, 2.15], ["Se", 1.77, -0.5, 3.37], ["As", 0.2, 1.52, -3.61], ["Se", -2.08, -2.17, -2.61], ["Se", 3.25, -2.27, 0.4], ["As", -2.66, -2.25, 2.02], ["Se", 1.3, 3.31, -2.08], ["Se", -1.82, -0.36, 3.91], ["As", 0.18, -2.42, -3.64]], "-1": [["Se", 1.86, 0.0, -2.37], ["Se", -0.04, 2.36, 1.92], ["Se", -0.03, -2.37, 1.92], ["Se", -3.06, -0.01, 0.95], ["Se", -1.64, 1.84, -2.08], ["Se", -1.64, -1.84, -2.08], ["As", 0.47, 1.99, -3.18], ["As", 0.46, -1.99, -3.18], ["As", -0.95, 3.78, -0.03], ["As", -0.95, -3.78, -0.03], ["As", -2.42, -1.85, 2.5], ["As", -2.43, 1.85, 2.51], ["Se", 3.43, -1.86, 0.84], ["Se", 3.43, 1.86, 0.85], ["Se", 1.99, 0.0, 3.72], ["Se", 1.51, 3.75, -1.65]]}}}, "notes": {"on all the methods": ["Charges from +1 to −1 were calculated, in a supercell of 50 atoms whose images lie 9.5 Å apart. There, at one mean-value k-point, away from Γ, VASP relaxed 51 defect structures with PBEsol, and then, with r²SCAN+rVV10, the best at each charge that the defect held. A relaxation stops, often at its first step in the second functional, once it is predicted to gain under 4 meV more in the first or 8 meV in the second (16 after its first step), and that gain is counted. One that runs out of steps may have up to 50 meV left. The size correction (after Kumagai and Oba) uses a static permittivity of 13 to 101 by axis. Of the structures in PBEsol, 16 began from random distortions on the reported site, at charges of +1 and −1, and four of these came to no usable end. Where PBEsol left other forms near the best there, the lowest few were relaxed in r²SCAN+rVV10 too. Last, one in PBEsol began from the best structure of a nearby charge. That stage found no clearly lower state that is counted. Since the first supercell's size can decide between close structures, two more of them, at a charge of +1, were relaxed in r²SCAN+rVV10 in a larger one too. For the charge +1 such a structure lies 0.39 eV (37% of HSE06's gap) below the earlier choice there, and 0.24 eV above it in the first supercell. It takes that one's place in both cells. A structure that was replaced didn't go on to the hybrids, in which it could be the lower. Each of two sites of As had its own search through the charges. The numbers here are for the site As2, on which the defect costs least in r²SCAN+rVV10, to within 0.05 eV, at a charge of +1.", "An element's sites are numbered in the order in which the structure lists them.", "Every value leaves out spin–orbit coupling, which in r²SCAN+rVV10 hardly changes the host's gap.", "The host was relaxed with its symmetry kept. On a coarser k-mesh that both codes took, VASP's gap with the supercell's PAW files differs from our DFT code's in HSE06 by −0.013 eV (−1.2%), and in DD-RSH-CAM by +0.009 eV (+0.9%).", "DD-RSH-CAM's share of exact exchange comes from the electronic permittivity in r²SCAN, and wasn't made self-consistent. Fitted to the screening in the random-phase approximation on r²SCAN's bands, its inverse range is 1.22 Å⁻¹.", "The search can still miss a lower structure. In 91 settled defects of a random sample, twelve further random starting structures at each charge that they held lowered the least energy at some Fermi level by over 0.1 eV in 11, in r²SCAN's first supercell. The median of those falls was 0.4 eV (17% of the gap), and the largest 1.9 eV. Counting unstable charges too, 27 of 424 states fell by over 0.1 eV. This record's values include no such further random structures.", "To scale any error here, 0.1 eV is 9.4% of this crystal's gap in HSE06. The tests and other runs of ours that the methods' notes cite mostly used earlier builds of the programs."], "on r²SCAN+rVV10": ["Aligned by the mean electrostatic potential, HSE06's valence-band top lies 0.15 eV below r²SCAN+rVV10's, and its conduction-band bottom 0.17 eV above r²SCAN+rVV10's, whose gap is 0.74 eV with the supercell's settings. Unless it is said below, a deep level stays put while those edges move, so its depth changes by that edge's shift.", "With r²SCAN+rVV10, VASP also relaxed the states that are stable or nearly so in a larger supercell, of 100 atoms whose images lie 13.7 Å apart, and corrected them likewise. That changed their energies by +0.21 eV at +1 and +0.16 eV at −1. In that cell they and the perfect crystal were last relaxed with four k-points in place of one, which by itself changed their energies by up to 0.04 eV. The results include those changes, while the structures are the first cell's. Any other charge takes the change of the nearest one that was repeated, or of that one's earlier structure where the larger cell chose another. Counting from the valence-band top, and with the structures that the larger cell chose, the first cell alone gave (+1/−1) at 0.24 eV. A still larger cell might move the formation energy by up to as much again, either way.", "The level (+1/−1) takes more than one electron at once (negative U), and there the charge 0 lies 0.21 eV higher by a hydrogen-like estimate.", "At a charge of −1, it has 6 Se at 3.01 to 3.23 Å, where As had 6 Se at 2.53 to 2.85 Å, and lies 1.0 Å off the site, and 3 Se atoms have moved 0.7 to 0.9 Å away from the defect's site. At a charge of +1, it has 6 Se at 3.06 to 3.58 Å and 2 As at 3.72 Å, where As had 6 Se at 2.53 to 2.85 Å and 2 As at 3.52 to 3.73 Å (of which 1 Se is now 3.98 Å away), and lies 1.4 Å off the site, and one Se atom has moved 1.4 Å away from the defect's site, and two Se have formed a bond of 2.32 Å.", "The levels on the other site are only for information, and are from r²SCAN+rVV10's energies in the first supercell, counted from HSE06's valence-band top. On As1 it costs 0.69 eV less in mid-gap, and has (0/−1) shallow, under 0.01 eV from the valence-band top by a hydrogen-like model.", "The supercell's shape and volume were held, and the strain around this Ba reaches its images, so the formation energies may be too high or too low.", "The chemical potentials rest on energies at 0 K in r²SCAN+rVV10, by our DFT code, of the elements, the host and any competing phases, each relaxed within its symmetry and searched for lower magnetic states in small cells. Those phases were picked from lists of known and predicted crystals by earlier calculations and learned potentials' estimates, so one may have been missed. Unmeasured cells that seem to be only the host with a little of the guest weren't counted.", "This Ba has no valence electron left to give once the defect's charge is −1, so at +1 the further holes are on the host's atoms.", "Only the nearest neighbours are listed, so longer bonds may be left out."], "on HSE06": ["Our DFT code then relaxed the perfect cell and two of the defect's structures in HSE06, on the same lattice but without dispersion forces. The perfect cell's atoms moved by up to 0.03 Å, which gained 0.09 eV, and the defect's structures were given the same moves beforehand. The valence-band top and the gap of 1.02 eV are HSE06's by our DFT code for the crystal's own cell, whose atoms were relaxed likewise, but on a k-mesh and with its symmetry kept. That narrowed the gap by 0.04 eV.", "At each structure's end our DFT code searched for a lower electronic state, with the net spin free. The atoms were held in that search, so it can miss a state that is lower only once they have moved. For the states that count it found none more than 0.03 eV lower.", "With r²SCAN+rVV10, VASP also relaxed the states that are stable or nearly so in a larger supercell, of 100 atoms whose images lie 13.7 Å apart, and corrected them likewise. That changed their energies by +0.21 eV at +1 and +0.16 eV at −1. In that cell they and the perfect crystal were last relaxed with four k-points in place of one, which by itself changed their energies by up to 0.04 eV. HSE06 wasn't run in that cell, and its energies at those charges are given the same changes. Any other charge takes the change of the nearest one that was repeated, or of that one's earlier structure where the larger cell chose another.", "Its levels in HSE06 aren't settled, since not every run finished soundly.", "Counting from the valence-band top, the study from r²SCAN+rVV10's energies, in HSE06's gap of 1.06 eV on r²SCAN's structure, has (+1/−1) at 0.21 eV.", "These further numbers aren't settled. A state at a charge of +1 isn't counted, since in the hybrid even the atoms far from the defect moved a long way. If it is counted, then by HSE06's own states, at +1 and −1, (+1/−1) lies 0.38 eV above the valence-band top."], "on DD-RSH-CAM": ["Our DFT code then relaxed the perfect cell and two of the defect's structures in DD-RSH-CAM, on the same lattice but without dispersion forces. The perfect cell's atoms moved by up to 0.02 Å, which gained 0.05 eV, and the defect's structures were given the same moves beforehand. The valence-band top and the gap of 0.94 eV are DD-RSH-CAM's by our DFT code for the crystal's own cell, whose atoms were relaxed likewise, but on a k-mesh and with its symmetry kept. That narrowed the gap by 0.02 eV. DD-RSH-CAM's share of exact exchange falls from 100% at short range to 6% at long range, which is the inverse of the crystal's electronic permittivity, and is half way between at 0.4 Å.", "At each structure's end our DFT code searched for a lower electronic state, with the net spin free. The atoms were held in that search, so it can miss a state that is lower only once they have moved. For the states that count it found none more than 0.03 eV lower.", "With r²SCAN+rVV10, VASP also relaxed the states that are stable or nearly so in a larger supercell, of 100 atoms whose images lie 13.7 Å apart, and corrected them likewise. That changed their energies by +0.21 eV at +1 and +0.16 eV at −1. In that cell they and the perfect crystal were last relaxed with four k-points in place of one, which by itself changed their energies by up to 0.04 eV. DD-RSH-CAM wasn't run in that cell, and its energies at those charges are given the same changes. Any other charge takes the change of the nearest one that was repeated, or of that one's earlier structure where the larger cell chose another.", "As the Fermi level rises through the gap, the defect's charge goes from +1 to −1. (+1/−1) lies 0.28 eV above the valence-band top and 0.66 eV below the conduction-band bottom. It takes more than one electron at once (negative U), and there the charge 0 lies 0.28 eV higher by a hydrogen-like estimate.", "Counting from the valence-band top, the study from r²SCAN+rVV10's energies, in HSE06's gap of 1.1 eV, has (+1/−1) at 0.21 eV. That puts (+1/−1) 0.85 eV below HSE06's conduction-band bottom.", "At a charge of −1, it has 6 Se at 3.00 to 3.24 Å, where As had 6 Se at 2.52 to 2.84 Å, and lies 1.0 Å off the site, and one Se atom has moved 0.9 Å away from the defect's site. At a charge of +1, it has 6 Se at 3.09 to 3.71 Å and 2 As at 3.53 to 3.58 Å, where As had 6 Se at 2.52 to 2.84 Å and 1 As at 3.52 Å (of which 1 Se is now 3.97 Å away), and lies 1.3 Å off the site, and one Se atom has moved 1.6 Å away from the defect's site, and two Se have formed a bond of 2.30 Å.", "The defect's own relaxation in DD-RSH-CAM gained 0.16 eV at +1 and 0.02 eV at −1.", "The levels on the other site are only for information, and are from r²SCAN+rVV10's energies in the first supercell, counted from HSE06's valence-band top. On As1 it costs 0.69 eV less in mid-gap, and has (0/−1) shallow, under 0.01 eV from the valence-band top by a hydrogen-like model.", "This Ba has no valence electron left to give once the defect's charge is −1, so at +1 the further holes are on the host's atoms.", "Only the nearest neighbours are listed, so longer bonds may be left out."]}, "run_times": ["HSE06 single point, with a search for lower states, in our DFT code (50 atoms): 231 s on 8 vCPUs (AMD EPYC).", "HSE06 relaxation, with a search for lower states, in our DFT code, 3 runs (50 atoms): 121 to 1,302 s each on 8 vCPUs (AMD EPYC, Intel Xeon).", "HSE06 band edges of the host in our DFT code (10 atoms): 22 s on 16 vCPUs (AMD EPYC).", "HSE06 relaxation of the host's own cell in our DFT code (10 atoms): 69 s on 8 vCPUs (AMD EPYC).", "HSE06 band edges of the host in our DFT code (10 atoms): 39 s on 8 vCPUs (AMD EPYC).", "DD-RSH-CAM single point, with a search for lower states, in our DFT code (50 atoms): 186 s on 8 vCPUs (AMD EPYC).", "DD-RSH-CAM relaxation, with a search for lower states, in our DFT code, 4 runs (50 atoms): 165 to 2,377 s each on 8 vCPUs (AMD EPYC, Intel Xeon).", "DD-RSH-CAM band edges of the host in our DFT code (10 atoms): 30 s on 16 vCPUs (AMD EPYC).", "DD-RSH-CAM relaxation of the host's own cell in our DFT code (10 atoms): 66 s on 8 vCPUs (AMD EPYC).", "DD-RSH-CAM band edges of the host in our DFT code (10 atoms): 181 s on 8 vCPUs (Intel Xeon).", "r²SCAN+rVV10 single point, with a search for lower states, in our DFT code, 3 runs (50 atoms): 42 to 48 s each on 8 vCPUs (AMD EPYC).", "r²SCAN+rVV10 single point of a reference in our DFT code, 2 runs (1 to 2 atoms): 5 to 7 s each on 8 vCPUs (Intel Xeon)."]}